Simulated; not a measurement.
{"formula": "CuFe(NO)(CN)5", "space_group": "I4mm", "property": "band gap and magnetic moments under pressure", "method": {"name": "r²SCAN, from cells of slightly less and more volume with the shape and atoms relaxed, at 0 K", "program": "dft", "known_error": "In our tests of r²SCAN on nine mostly stiff crystals without moments, the gap's dE/d ln V was on average 1.0 eV from the measured one and its dE/dP 7 meV per GPa, though a soft crystal's error per GPa can be many times that, and those tests say nothing of a magnet's slopes."}, "notes": ["The remaining notes are on the crystal's structure and ground state.", "r²SCAN can choose the wrong magnetic order, or give one to a crystal that really has none."], "caution": "Some of these results are doubtful; see the notes after them.", "structure": {"cell": {"a": 7.081, "c": 10.929}, "sites": [["Cu", "2a", 0, 0, 0], ["Fe", "2a", 0, 0, 0.481], ["C", "2a", 0, 0, 0.3044], ["C", "8c", 0.1908, 0.1908, 0.4711], ["O", "2a", 0, 0, 0.7342], ["N", "2a", 0, 0, 0.1986], ["N", "2a", 0, 0, 0.6311], ["N", "8c", 0.194, 0.194, 0.9748]], "relaxed_in": "r²SCAN", "starting_structure": "a calculated one from the Materials Project"}, "values": {"gap_slope_with_pressure_meV_per_GPa": null, "gap_slope_with_log_volume_eV": null, "least_direct_gap_slope_with_log_volume_eV": null, "log_moment_slope_with_log_volume": null, "hydrostatic_bulk_modulus_GPa": null}, "ground_state": {"method": "r²SCAN", "program": "dft", "energy_above_hull_meV_per_atom": 553, "band_gap_eV": 1.9, "magnetic_order": "antiferromagnetic"}, "notes_on_the_results": {"notes": ["Under pressure the cell's shape doesn't follow smoothly, so the numbers that follow may be far off, and don't count as results. With 2% less and more volume (steps of 0.02 in ln V), and the shape and atoms relaxed, in the same magnetic order, the pressure changes by +0.25 and −0.70 GPa, which is a bulk modulus of 23.9 GPa. Each 1% of volume changes a by 0.15% and c by 0.70%. The r²SCAN gap changes by −12 meV when squeezed and by +30 meV when stretched. Those make no single slope. The squeezed side alone gives a dE/d ln V of 0.58 eV and the stretched side 1.48, and neither counts as a result. The least direct gap changes by 0 meV when squeezed and by +27 meV when stretched. Those make no single slope. The squeezed side alone gives a dE/d ln V of 0.00 eV and the stretched side 1.34, and neither counts as a result. The integral of the spin density's size, which is 0.09 μB per atom, changes by +0.02% when squeezed and by +0.07% when stretched, so d ln m/d ln V is 0.01.", "Its elastic constants didn't settle whether the structure is mechanically stable, and these results are for it with its symmetry kept.", "The remaining notes are on the crystal's structure and ground state.", "The spins lie 7.1 Å or more apart and hardly couple, so they would be paramagnetic at all but the lowest temperatures.", "Without a U, the gap in r²SCAN of a compound with moments on an open d shell can be several times too narrow."]}, "run_times": {"this_property": ["r²SCAN relaxation in a fixed cell, 9 runs (28 atoms, 81 k-points, spin-polarised): from 30 s (3 steps) to 3.0 min (9 steps) on 16 vCPUs, summing to 17 min.", "r²SCAN single point with band energies, 3 runs (28 atoms, 81 k-points, bands at 16 k-points, spin-polarised): 46 to 60 s each on 16 vCPUs (Intel Xeon), summing to 2.6 min.", "Together these used 5.2 vCPU-hours."]}}